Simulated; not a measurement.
{"formula": "Ag2Ti4O9", "space_group": "C2/m", "property": "Seebeck coefficient against doping and temperature", "of": {"carriers": "holes"}, "method": {"name": "Boltzmann equation at a constant relaxation time, on HSE06's bands with spin–orbit coupling, as our own script fitted them to its levels and r²SCAN's", "program": "The DFT code and BoltzTraP2 26.3.1", "known_error": "In our only tests with gaps over 1 eV in r²SCAN, on three oxides and TiCoSb, whose gaps reach 2.2 eV, it fell short of all 14 measured coefficients, typically by a third."}, "notes": ["BoltzTraP2 interpolated the bands from 79 k-points that symmetry leaves distinct, and misses further points near the edges by about 1 meV.", "Each mass is that of one parabolic band with as many holes and the same conductivity or Seebeck coefficient.", "While one sign of carrier conducts, the coefficient depends on how the relaxation time changes with energy, and not on its length. The second set of values has scattering in proportion to the density of states, which in doped crystals missed measurements by more, nearly always falling short, and sometimes had the wrong sign.", "The highest power factor is sought among the dopings of 10¹⁷ to 10²¹ per cm³ that give the coefficient the carriers' own sign, and leave the Fermi level within 0.5 eV of the gap.", "Doping only moves the Fermi level in the static crystal's bands, which is crude at 10²¹ per cm³. Phonon drag and polarons are left out, and whether the crystal can be so doped or so heated isn't calculated.", "The remaining notes are on the crystal's structure and ground state.", "r²SCAN puts Cu's and Ag's filled d levels too high, so such a compound's gap is typically 0.8 to 1.5 eV too narrow, and can close."], "caution": "Some of these results are doubtful; see the notes after them.", "values": {"net_doping_per_cm3": [1e+18, 1e+19, 1e+20, 1e+21], "seebeck_coefficient_microvolt_per_K": {"300 K": [700, 502, 303, 102], "600 K": [739, 541, 342, 136], "900 K": [757, 559, 360, 154]}, "seebeck_coefficient_with_scattering_by_density_of_states_microvolt_per_K": {"300 K": [704, 506, 310, 128], "600 K": [761, 562, 364, 160], "900 K": [777, 579, 380, 173]}, "seebeck_coefficient_by_axis_microvolt_per_K": {"best conducting": {"300 K": [709, 510, 311, 107], "600 K": [744, 546, 346, 139], "900 K": [760, 562, 362, 156]}, "second": {"300 K": [641, 442, 242, 30], "600 K": [682, 483, 284, 81], "900 K": [714, 516, 318, 122]}, "third": {"300 K": [673, 475, 279, 87], "600 K": [760, 562, 365, 186], "900 K": [819, 621, 425, 235]}}, "conductivity_over_relaxation_time_1e18_per_ohm_m_s": {"300 K": [0.0083, 0.083, 0.83, 7.8], "600 K": [0.0075, 0.075, 0.75, 7.0], "900 K": [0.0068, 0.068, 0.68, 6.4]}, "conductivity_over_relaxation_time_by_axis_1e18_per_ohm_m_s": {"best conducting": {"300 K": [0.022, 0.22, 2.2, 22], "600 K": [0.021, 0.21, 2.1, 20], "900 K": [0.019, 0.19, 1.9, 18]}, "second": {"300 K": [0.0031, 0.031, 0.29, 1.6], "600 K": [0.0017, 0.017, 0.17, 1.1], "900 K": [0.0012, 0.012, 0.12, 0.91]}, "third": {"300 K": [3.1e-06, 3.1e-05, 0.0003, 0.0023], "600 K": [2.6e-06, 2.6e-05, 0.00026, 0.0025], "900 K": [2.9e-06, 2.9e-05, 0.00029, 0.0031]}}, "fermi_level_below_the_valence_band_top_eV": {"300 K": [-0.16, -0.1, -0.03, 0.05], "600 K": [-0.35, -0.23, -0.11, 0.04], "900 K": [-0.56, -0.38, -0.2, 0.01]}, "conductivity_mass_in_electron_masses": {"300 K": [3.4, 3.4, 3.4, 3.6], "600 K": [3.8, 3.8, 3.8, 4.0], "900 K": [4.1, 4.1, 4.2, 4.4]}, "seebeck_mass_in_electron_masses": {"300 K": [5.0, 5.0, 4.8, 3.7], "600 K": [3.4, 3.4, 3.3, 2.7], "900 K": [2.6, 2.6, 2.5, 2.1]}, "highest_power_factor_over_relaxation_time_1e10_W_per_m_K2_s": {"300 K": 11, "600 K": 15, "900 K": 16}, "doping_at_that_power_factor_per_cm3": {"300 K": 4e+20, "600 K": 6e+20, "900 K": 7e+20}, "seebeck_coefficient_at_that_power_factor_microvolt_per_K": {"300 K": 180, "600 K": 189, "900 K": 193}, "gap_of_these_bands_eV": 3.15}, "structure": {"cell": {"a": 17.558, "b": 3.721, "c": 12.132, "beta": 110.05}, "sites": [["Ag", "4i", 0.0187, 0, 0.38], ["Ag", "4i", 0.0599, 0, 0.1582], ["Ti", "4i", 0.2564, 0, 0.8363], ["Ti", "4i", 0.3017, 0, 0.6085], ["Ti", "4i", 0.3454, 0, 0.3818], ["Ti", "4i", 0.3854, 0, 0.1441], ["O", "4i", 0.144, 0, 0.8439], ["O", "4i", 0.1873, 0, 0.6333], ["O", "4i", 0.229, 0, 0.421], ["O", "4i", 0.2708, 0, 0.2058], ["O", "4i", 0.3189, 0, 0.9815], ["O", "4i", 0.3437, 0, 0.7662], ["O", "4i", 0.3881, 0, 0.5505], ["O", "4i", 0.4306, 0, 0.3348], ["O", "4i", 0.4813, 0, 0.136]], "relaxed_in": "r²SCAN", "starting_structure": "a calculated one from the Materials Cloud three-dimensional crystals database, as copied in the data set Massive Atomic Diversity"}, "ground_state": {"method": "r²SCAN", "program": "dft", "energy_above_hull_meV_per_atom": 20, "magnetic_order": "none"}, "notes_on_the_results": {"notes": ["The bands are r²SCAN's, corrected by a fit to HSE06's own levels at 48 k-points. Near the edges the fit misses a point that is left out of it by about 8 meV, on average.", "The bands have a gap of 3.15 eV, against a gap of 1.94 eV in r²SCAN with spin–orbit coupling.", "Within 0.3 eV of their top, the valence bands have maxima at the zone-boundary point k = (0, 0, 0.5) (one valley) and at Γ (one valley, 0.01 eV lower). Here k is in the reciprocal axes of the conventional cell. Near the conduction band's bottom the fit misses one of HSE06's own levels by 34 meV. Valleys with a barrier of under 15 meV between them count as one.", "The values without an axis are for grains of all orientations side by side. In so low a symmetry the axes are the conductivity's principal ones, which are found anew at each doping and temperature. It can conduct under 5% as well along the third as it does at best, so the coefficient there is of little use."]}, "run_times": {"this_property": ["r²SCAN+SOC single point with band energies, 4 runs (30 atoms, 36 k-points): from 23 s (bands at 6 k-points) to 56 s (bands at 36 k-points) on 16 vCPUs (AMD EPYC), summing to 2.6 min.", "Gaussian-process model of a hybrid's correction to the bands, 4 runs: 1 to 2 s each on 4 vCPUs (AMD EPYC), summing to 7 s.", "HSE06+SOC single point with band energies, 7 runs (30 atoms, 15 k-points, bands at 6 k-points, light settings): 1.7 to 2.0 min each on 32 vCPUs (AMD EPYC), summing to 12 min.", "BoltzTraP2, band interpolation and Boltzmann transport (30 atoms, 22 bands, 79 irreducible k-points): 4 s on 4 vCPUs (AMD EPYC).", "BoltzTraP2, band interpolation and search for valleys (30 atoms, 22 bands, 79 irreducible k-points): 2 s on 4 vCPUs (AMD EPYC).", "Together these used 7.3 vCPU-hours."]}}